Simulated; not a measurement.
{"formula": "Al4SiC4", "space_group": "P6_3mc", "property": "relaxed structure and formation energy", "method": {"name": "r²SCAN", "program": "dft", "known_error": "On alloys and other crystals with few anions or none in our tests, it missed measured formation enthalpies by 0.05 eV per atom and volumes by 1.5% on average. Its competing phases and elements may have used any of our builds. Put on one zero, their energies agreed within 0.13 meV per atom in nine of ten, but about one magnetic run in fifty ended in another state."}, "notes": ["A learned potential took the relaxation's first steps, and DFT finished it. No distortion of lower symmetry was looked for, except any that an order of spins or orbitals brings, so the crystal may be unstable against one.", "The hull is built from a list of measured and predicted phases of these elements, in the same method. Most of those were relaxed by a learned potential and then loosely by DFT, which in a few left the potential's cell as it was.", "A label such as Al1 counts that element's sites, in the structure's order.", "The gap in r²SCAN is typically 20 to 30% too narrow, by our tests."], "caution": "Some of these results are doubtful; see the notes after them.", "structure": {"cell": {"a": 3.276, "c": 21.689}, "sites": [["Al", "2a", 0, 0, 0], ["Al", "2b", "1/3", "2/3", 0.0849], ["Al", "2b", "1/3", "2/3", 0.3035], ["Al", "2b", "1/3", "2/3", 0.8956], ["Si", "2a", 0, 0, 0.1858], ["C", "2a", 0, 0, 0.1], ["C", "2a", 0, 0, 0.3488], ["C", "2b", "1/3", "2/3", 0.2132], ["C", "2b", "1/3", "2/3", 0.9836]], "relaxed_in": "r²SCAN", "before_relaxation": {"source": "a measured one from the Crystallography Open Database", "space_group": "P6_3mc", "cell": {"a": 3.277, "c": 21.676}, "sites": [["Al", "2a", 0, 0, 0], ["Al", "2b", "1/3", "2/3", 0.084], ["Al", "2b", "1/3", "2/3", 0.3], ["Al", "2b", "1/3", "2/3", 0.89], ["Si", "2a", 0, 0, 0.19], ["C", "2a", 0, 0, 0.097], ["C", "2a", 0, 0, 0.345], ["C", "2b", "1/3", "2/3", 0.208], ["C", "2b", "1/3", "2/3", 0.978]]}}, "values": {"formation_energy_eV_per_atom": -0.187, "energy_above_hull_meV_per_atom": 51, "cohesive_energy_eV_per_atom": 5.69, "band_gap_eV": 1.47, "gap_is_direct": false, "least_direct_gap_eV": 2.16, "density_g_per_cm3": 3.03, "volume_Å3_per_atom": 11.2, "magnetic_order": "none", "dimensions_of_bonding": 3, "is_polar": true, "nearest_neighbours_Å": {"Si–C": 1.86, "Al–C": 1.91}, "neighbours": {"Al1 and Al2": "4 C (3 at 1.92 and 1 at 2.17 to 2.20 Å) and 3 Al at 2.64 Å [AlC₄ tetrahedron, uneven bonds, angles 100 to 117°; more C from 2.78 Å]", "Al3": "4 C (1 at 1.96 and 3 at 2.13 Å) [AlC₄ tetrahedron, angles 100 to 117°]", "Al4": "4 C (1 at 1.91 and 3 at 2.15 Å) [AlC₄ tetrahedron, uneven bonds, angles 100 to 118°]", "Si": "4 C (1 at 1.86 and 3 at 1.98 Å) [SiC₄ tetrahedron]", "C1": "1 Si at 1.86 Å and 4 Al (3 at 1.92 and 1 at 2.17 Å)", "C2": "6 Al (3 at 2.13 and 3 at 2.15 Å)", "C3": "1 Al at 1.96 Å and 3 Si at 1.98 Å", "C4": "5 Al (1 at 1.91, 3 at 1.92 and 1 at 2.20 Å)"}, "shortest_distances_of_other_pairs_Å": {"Al–Si": 2.89, "Si–Si": 3.28}, "lowest_mixture_of_other_formulas": [{"formula": "Al4C3", "space_group": "R-3m", "share_of_atoms": 0.778, "formation_energy_eV_per_atom": -0.22, "structure_is_from": "the Materials Project"}, {"formula": "SiC", "space_group": "P6_3mc", "share_of_atoms": 0.222, "formation_energy_eV_per_atom": -0.3, "structure_is_from": "the Materials Project"}], "energy_above_that_mixture_meV_per_atom": 51}, "measured": ["Measured at 298 K: a = 3.277 Å and c = 21.676 Å (Inoue et al., Journal of Materials Science 15, 575, 1980; COD 1557391). The relaxed volume is the same. In the measured cell, the relaxed fractional coordinates put every atom within 0.15 Å of its measured place. One C atom's nearest Si in the measured crystal lies at 2.02 Å, and in the relaxed one those two lie 1.86 Å apart. Either the calculation or the measurement may be at fault, since published coordinates are often much less sure than the cell.", "The measured band gap is about 2.5 eV, an indirect gap, at an unstated temperature, by spectroscopic ellipsometry, on a polycrystal, taken here to be of the form with space group P6_3mc (Pedesseau et al., arXiv:1507.06735, 2015).", "The measured least direct gap is about 3.2 eV, at an unstated temperature, by spectroscopic ellipsometry, on a polycrystal (Pedesseau et al., arXiv:1507.06735, 2015).", "The measured bulk modulus is 182 ± 10 GPa, with its pressure derivative fixed at 4, at room temperature, by x-ray diffraction under pressure, on a powder (Solozhenko and Kurakevych, Solid State Communications, 2005).", "The measured hardness is 10.6 GPa, a Vickers hardness (quoted by Li et al., RSC Advances, 2016).", "A measured gap includes the effects of vibrations and of spin–orbit coupling, which usually narrow it, and an optical one is lower again by the exciton's binding. Where the gap is indirect, a value that isn't said to be direct or indirect may be the lowest direct gap.", "Measured: band gap 2.4 eV (hexagonal, single crystal, UV-Vis-NIR transmittance).", "Measured: density 3.03 g/cm³ (hexagonal).", "Measured: smallest direct gap 3.2 eV (hexagonal wurtzite-type Al4SiC4, phase modulated spectroscopic ellipsometry).", "Measured: volume 11.20 Å³/atom (298 K, diffraction)."], "notes_on_the_results": {"notes": ["Through its 4 C, each Al shares edges with 3 Al, and corners with 7 to 13 Al (Al–C–Al 100 to 180°) and 0 to 3 Si. Through its 4 C, Si shares corners with 7 Al and 6 Si (Si–C–Si 111°).", "The formation energy is relative to fcc Al, diamond Si and graphite.", "Learned potentials relaxed some other structures of this formula and put them higher, and DFT didn't calculate them, so one may still be lower.", "The relaxed crystal is itself among the listed phases, one from the Materials Project, and the Materials Project or the COD lists a sample in its space group.", "No moments survive from a start with parallel spins.", "The band gap is indirect, from Γ to M. The least direct gap lies at M."]}, "run_times": {"relaxation_and_ground_state": ["r²SCAN single point, 2 runs (18 atoms): 9 s (242 k-points) and 18 s (98 k-points, spin-polarised) on 4 vCPUs.", "r²SCAN relaxation (18 atoms, 98 k-points, 5 steps): 21 s on 4 vCPUs (Intel Xeon Platinum 8375C).", "r²SCAN single point with band energies, 3 runs (18 atoms, 98 k-points): from 10 s (bands at 10 k-points) to 18 s (bands at 53 k-points) on 4 vCPUs (AMD EPYC), summing to 40 s.", "Together these used 5.9 vCPU-minutes."]}}